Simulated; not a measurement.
{"formula": "Na2GaBSe4", "space_group": "I-4", "property": "band gap", "method": {"name": "HSE06, without phonons or spin–orbit coupling, but for the values that name the coupling", "program": "dft", "known_error": "In our tests on 150 semiconductors to which it gave 1 to 4 eV, HSE06 missed the measured gap by 0.3 eV on average, and was up to about 1 eV too narrow in ionic ones."}, "structure": {"cell": {"a": 6.465, "c": 8.833}, "sites": [["Na", "2a", 0, 0, 0], ["Na", "2c", 0, 0.5, 0.25], ["Ga", "2b", 0, 0, 0.5], ["B", "2d", 0, 0.5, 0.75], ["Se", "8g", 0.1695, 0.2805, 0.6312]], "relaxed_in": "r²SCAN", "starting_structure": "a calculated one from the Alexandria database"}, "values": {"band_gap_eV": 3.11, "gap_type": "direct", "valence_top_at": "Γ", "conduction_bottom_at": "Γ", "least_direct_gap_eV": 3.11, "band_gap_with_spin_orbit_eV": 3.07}, "ground_state": {"method": "r²SCAN", "program": "dft", "energy_above_hull_meV_per_atom": 39, "band_gap_eV": 2.72, "magnetic_order": "none"}, "notes_on_the_results": {"notes": ["The gap with spin–orbit coupling is HSE06's, less the 0.04 eV that the coupling takes from the gap in r²SCAN on this structure."]}, "run_times": {"this_property": ["HSE06 single point with band energies (8 atoms, 4×4×4 k-mesh, bands at 3 k-points): 10 s on 16 vCPUs (AMD EPYC).", "r²SCAN+SOC single point with band energies (8 atoms, 4×4×4 k-mesh, with a search for the band edges over many further k-points): 9 s on 16 vCPUs (AMD EPYC).", "Together these used 5.1 vCPU-minutes.", "Of these, the runs added for a study of the band edges with spin–orbit coupling (methods run: r²SCAN+SOC) used 2.4 vCPU-minutes.", "A calculation may also rest on runs that weren't added for it."]}}